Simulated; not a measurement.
{"formula": "C16H15N3", "space_group": "P-1", "property": "refractive index and optical absorption", "method": {"name": "r²SCAN+rVV10 by independent particles, moved to HSE06's gap, without excitons, local fields, phonons or spin–orbit coupling", "program": "dft", "known_error": "In our tests on three crystals of molecules or rare-gas atoms the refractive index was 6 to 9% too high, partly because their relaxed cells are denser than the measured ones."}, "notes": ["Local fields, which are strong in a molecule or a molecular ion, would lower the index most along its bonds, and can halve the birefringence.", "The onsets rest on HSE06's gap, which is too narrow in such crystals, and leave out excitons, which lower a real edge and so take back much of that error, or reverse it. In our two tests, that gap lay 0.3 and 0.4 eV above the measured edge of absorption.", "Coordinates of k are in the reciprocal axes of the conventional cell.", "The remaining notes are on the crystal's structure and ground state.", "In a crystal of molecules, the gap in r²SCAN+rVV10 was typically 35 to 45% narrower than by G₀W₀ in our tests."], "values": {"refractive_index_at_long_wavelengths": 1.87, "electronic_permittivity": 3.51, "refractive_index_at_589_nm": 1.96, "refractive_index_at_589_nm_by_polarisation": {"at 46° from c": 1.58, "at 41° from b": 2.1, "at 40° from a": 2.16}, "birefringence_at_long_wavelengths": 0.47, "birefringence_at_589_nm": 0.581, "abbe_number": 11, "onset_of_direct_absorption_at_1_per_μm_eV": 3.03, "onset_above_band_gap_eV": 0.0, "onset_of_direct_absorption_at_10_per_μm_eV": 3.3, "direct_absorption_at_589_nm_per_μm": 0, "efficiency_of_an_ideal_solar_cell_0.5_μm_thick_by_direct_absorption_percent": 4.3}, "structure": {"cell": {"a": 7.901, "b": 7.743, "c": 9.785, "alpha": 89.42, "beta": 83.22, "gamma": 90.23}, "sites": [["C", "2i", 0.0322, 0.2769, 0.4349], ["C", "2i", 0.0659, 0.7638, 0.1239], ["C", "2i", 0.0733, 0.498, 0.2534], ["C", "2i", 0.0818, 0.5416, 0.7929], ["C", "2i", 0.0891, 0.1842, 0.5427], ["C", "2i", 0.1469, 0.3861, 0.3524], ["C", "2i", 0.1507, 0.7315, 0.5906], ["C", "2i", 0.1551, 0.4249, 0.8812], ["C", "2i", 0.1676, 0.7078, 0.7428], ["C", "2i", 0.1712, 0.9084, 0.1023], ["C", "2i", 0.258, 0.1938, 0.5684], ["C", "2i", 0.3089, 0.8739, 0.175], ["C", "2i", 0.3188, 0.3893, 0.3759], ["C", "2i", 0.3215, 0.4624, 0.9339], ["C", "2i", 0.3737, 0.2937, 0.4831], ["C", "2i", 0.4598, 0.9864, 0.1859], ["H", "2i", -0.0012, 0.104, 0.6074], ["H", "2i", 0.1085, 0.8165, 0.8019], ["H", "2i", 0.1496, 0.0227, 0.0426], ["H", "2i", 0.2078, 0.8527, 0.5499], ["H", "2i", 0.22, 0.6279, 0.533], ["H", "2i", 0.3018, 0.7064, 0.7589], ["H", "2i", 0.2988, 0.1234, 0.6548], ["H", "2i", 0.3358, 0.5979, 0.9598], ["H", "2i", 0.3312, 0.383, 0.0253], ["H", "2i", 0.4073, 0.4718, 0.313], ["H", "2i", 0.4286, 0.4284, 0.8574], ["H", "2i", 0.4518, 0.1044, 0.1253], ["H", "2i", 0.4216, 0.0792, 0.8516], ["H", "2i", 0.4664, 0.0231, 0.2927], ["H", "2i", 0.5059, 0.3, 0.5023], ["N", "2i", 0.0832, 0.2748, 0.9202], ["N", "2i", 0.1474, 0.6515, 0.2081], ["N", "2i", 0.296, 0.719, 0.2397]], "relaxed_in": "r²SCAN+rVV10", "starting_structure": "a measured one from the Crystallography Open Database"}, "ground_state": {"method": "r²SCAN+rVV10", "program": "dft", "energy_above_hull_meV_per_atom": 169, "magnetic_order": "none"}, "notes_on_the_results": {"notes": ["Every transition is moved up by 0.66 eV, which makes the least direct gap 3.03 eV, as in HSE06. That is also its band gap.", "The transition across r²SCAN+rVV10's least direct gap, at the zone-boundary point k = (0.5, −0.5, 0), is weak: its Kane energy 2|p|²/m is 0.51 eV, as a mean over polarisations. The first transition at that point whose mean Kane energy is 1 eV or more lies 1.49 eV higher.", "Some polarisation reaches 1 per μm at 3.03 eV, and at 4.26 eV all of them do, a spread of 1.23 eV. The first polarisation lies at 35° from c and the last at 44° from b, 87° apart.", "Up to 10 eV, the mean ε₂, smoothed by 0.1 eV, has 5 peaks, of which the lowest in energy and the most prominent are 1.5 at 3.5 eV, 3.9 at 4.9 eV, 3.8 at 6.0 eV and 0.98 at 7.6 eV.", "Sunlight (AM1.5G) offers 1.7 mA/cm² above the band gap of 3.03 eV, of which a film 500 nm thick on a mirror, with no reflection at its front, absorbs 1.7. With only the radiative loss of a perfect absorber with that gap, a film's efficiency would be 4.3%."]}, "run_times": {"this_property": ["HSE06 single point (68 atoms, 16 k-points): 32 s on 32 vCPUs (Intel Xeon).", "r²SCAN+rVV10 single point with independent-particle optics (68 atoms, 36 k-points, 246 bands, k·p interpolation between the k-points): 2.2 min on 16 vCPUs (Intel Xeon).", "r²SCAN+rVV10 single point with independent-particle optics (68 atoms, 36 k-points, 1 k-point for the optics, 86 empty bands): 44 s on 16 vCPUs (Intel Xeon).", "Together these used 63 vCPU-minutes."]}}